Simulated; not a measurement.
{"formula": "Rb2PbMgF6", "space_group": "Fm-3m", "property": "electric field gradients and quadrupole couplings", "method": {"name": "r²SCAN", "program": "dft", "known_error": "In our tests on 74 crystals, 83 quadrupole couplings of various elements lay typically 10% from the measured ones, and within 25% four times in five, though small ones can be far off."}, "notes": ["The gradients are for atoms at rest. Vzz is the tensor's principal value of largest size.", "Spin–orbit coupling is left out, which can move the gradients at and beside Pb. In our tests it moved some heavy elements' by next to nothing, and Bi's in Bi₂Se₃ by over half.", "The remaining notes are on the crystal's structure and ground state.", "Without spin–orbit coupling, the gap in r²SCAN of a halide of Tl or Pb is typically about 10% too narrow.", "With spin–orbit coupling a gap in r²SCAN is usually too narrow, so it needn't be nearer the real one than the gap without."], "structure": {"cell": {"a": 8.801}, "sites": [["Rb", "8c", 0.25, 0.25, 0.25], ["Pb", "4a", 0, 0, 0], ["Mg", "4b", 0.5, 0.5, 0.5], ["F", "24e", 0.2739, 0, 0]], "relaxed_in": "r²SCAN", "starting_structure": "a calculated one from the Alexandria database"}, "values": {"sites": {"Rb": {"Vzz_1e21_V_per_m2": 0.0}, "Pb": {"Vzz_1e21_V_per_m2": 0.0}, "Mg": {"Vzz_1e21_V_per_m2": 0.0}, "F": {"Vzz_1e21_V_per_m2": 3.84, "asymmetry": 0.0, "Vzz_axis": "along ⟨100⟩ (towards a neighbouring Mg)"}}}, "ground_state": {"method": "r²SCAN", "program": "dft", "energy_above_hull_meV_per_atom": 19, "magnetic_order": "none"}, "notes_on_the_results": {"notes": ["Among the atoms of F, Vzz lies along 3 different directions.", "By Löwdin's projections, F's p orbital along the axis of Vzz holds 1.87 electrons, and the two across it 1.95 each on average. These counts move charge from anions to cations, so they compare only between sites with like neighbours, and to about 0.03 electron. In our tests an imbalance of under 0.2 electron followed the gradient poorly."]}, "run_times": {"this_property": ["r²SCAN single point with electric field gradients (10 atoms, 6×6×6 k-mesh): 8 s on 4 vCPUs (Intel Xeon).", "r²SCAN single point (10 atoms, 6×6×6 k-mesh): 5 s on 4 vCPUs (AMD EPYC).", "Together these used 52 vCPU-seconds."]}}